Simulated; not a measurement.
{"formula": "YZrCo6B4", "space_group": "Pmmm", "property": "a calculation that gave no result", "of": {"calculation": "magnetocrystalline anisotropy", "settings": {"functional": "r2SCAN", "self-consistent": false}}, "method": {"name": "magnetocrystalline anisotropy, for the crystal as relaxed in r²SCAN", "program": "dft"}, "notes": ["The remaining notes are on the crystal's structure and ground state.", "r²SCAN puts the magnetic metals Cr, Fe and Co too low in energy beside many of their compounds, so one that has been made can seem unstable, most of all where that element is among its competing phases.", "r²SCAN can give a metal moments that are too large, or that the real one lacks, and can choose the wrong order."], "caution": "The crystal's structure or ground state is in some doubt; see the notes after the results.", "structure": {"cell": {"a": 2.936, "b": 4.972, "c": 8.617}, "sites": [["Y", "1a", 0, 0, 0], ["Zr", "1g", 0, 0.5, 0.5], ["Co", "1d", 0.5, 0, 0.5], ["Co", "1f", 0.5, 0.5, 0], ["Co", "4v", 0.5, 0.2531, 0.2553], ["B", "2q", 0, 0, 0.335], ["B", "2r", 0, 0.5, 0.1685]], "relaxed_in": "r²SCAN", "starting_structure": "a calculated one, made by putting other elements into a structure from the Materials Project or the Crystallography Open Database and relaxing it with the learned potential PET-OMat"}, "ground_state": {"method": "r²SCAN", "program": "dft", "energy_above_hull_meV_per_atom": 44, "magnetic_order": "ferrimagnetic", "kind_of_order_is_decided_in_this_method": false}, "notes_on_the_results": {"notes": ["The anisotropy is not settled, since the spins' response to spin–orbit coupling comes out unstable. An unstable response may be the method's fault, or the calculated collinear order may be no minimum.", "The remaining notes are on the crystal's structure and ground state.", "The magnetic order is undecided, since the lowest states are too close to rank with confidence."]}, "run_times": {"this_calculation": ["r²SCAN single point with force-theorem magnetic anisotropy, stopped by an error, 3 runs (12 atoms, 416 k-points, spin-polarised): 1.7 to 2.5 min each on 16 vCPUs (AMD EPYC), summing to 5.8 min."]}}